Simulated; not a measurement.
{"formula": "Al7Te10", "space_group": "R32", "property": "electronic permittivity and Born charges", "method": {"name": "HSE06 perturbation theory, with the ions held, on the structure from r²SCAN+rVV10", "program": "dft", "known_error": "In our tests of HSE06 on 19 crystals without moments, the electronic permittivity was typically 2% from the measured one, and at worst 35% too low."}, "notes": ["The indices and the reflectance, at normal incidence, hold well below the gap and above the vibrations, and the polarisability is by Clausius and Mossotti's relation. A single permittivity is a mean over directions, and the single index and the reflectance follow from the mean electronic permittivity. The principal indices are listed lowest first, and the birefringence is their spread.", "Tensors have x along a and y in the plane of a and b, and a Born tensor is that of the atom at its site's listed position, with a row for each direction of the field. An element's sites are numbered in the structure's order.", "The structure's stability wasn't tested in HSE06.", "The values leave out spin–orbit coupling.", "The remaining notes are on the crystal's structure and ground state.", "The gap in r²SCAN+rVV10 is typically 20 to 30% too narrow, by our tests."], "caution": "Some of these results are doubtful; see the notes after them.", "values": {"electronic_permittivity": 6.88, "refractive_index": 2.62, "principal_refractive_indices": [2.598, 2.598, 2.67], "birefringence": 0.072, "reflectance_below_the_gap": 0.201, "electronic_polarisability_Å3_per_formula_unit": 86.4, "electronic_permittivity_tensor": [[6.75, 0, 0], [0, 6.75, 0], [0, 0, 7.13]], "born_charges_e": [{"site": "Al1", "mean": 1.66, "tensor": [[1.77, 0.75, 0], [-0.75, 1.77, 0], [0, 0, 1.45]]}, {"site": "Al2", "mean": 2.27, "tensor": [[2.35, -0.47, 0.58], [-0.11, 1.66, 0.03], [0.06, -0.49, 2.8]]}, {"site": "Al3", "mean": 2.43, "tensor": [[2.47, -0.42, 0.34], [-0.53, 2.27, -0.01], [0.16, -0.33, 2.53]]}, {"site": "Te1", "mean": -1.67, "tensor": [[-2.09, -0.14, 0], [0.14, -2.09, 0], [0, 0, -0.83]]}, {"site": "Te2", "mean": -1.66, "tensor": [[-1.24, 0, 0], [0, -2.23, -1.07], [0, -0.93, -1.49]]}, {"site": "Te3", "mean": -1.33, "tensor": [[-0.99, 0, 0], [0, -1.16, 0.36], [0, 0.57, -1.83]]}, {"site": "Te4", "mean": -1.55, "tensor": [[-1.84, -0.17, -0.24], [-0.16, -1.05, -0.19], [-0.04, -0.28, -1.77]]}, {"site": "Te5", "mean": -1.65, "tensor": [[-1.01, -0.61, 0.12], [-0.44, -1.83, -0.19], [0.04, -0.16, -2.1]]}]}, "structure": {"cell": {"a": 14.497, "c": 18.019}, "sites": [["Al", "6c", 0, 0, 0.0717], ["Al", "18f", 0.0048, 0.5905, 0.7487], ["Al", "18f", 0.0783, 0.8847, 0.2698], ["Te", "6c", 0, 0, 0.3294], ["Te", "9d", 0.4152, 0, 0], ["Te", "9e", 0.8255, 0, 0.5], ["Te", "18f", 0.0319, 0.5647, 0.3938], ["Te", "18f", 0.0574, 0.1919, 0.1289]], "relaxed_in": "r²SCAN+rVV10", "starting_structure": "a calculated one from the Materials Project"}, "ground_state": {"method": "r²SCAN+rVV10", "program": "dft", "energy_above_hull_meV_per_atom": 0, "magnetic_order": "none"}, "notes_on_the_results": {"notes": ["Those differ slightly, which adds to the error of any difference between the runs, and can by itself fail a check.", "The field's first k-mesh was too coarse, so HSE06's response is from a finer one."]}, "run_times": {"this_property": ["HSE06 single point (34 atoms, 4 k-points): 23 s on 16 vCPUs (AMD EPYC).", "HSE06 DFPT permittivity and Born charges with their ground state (34 atoms, 4 k-points): 31 min on 32 vCPUs (Intel Xeon).", "r²SCAN DFPT permittivity and Born charges with their ground state (34 atoms, 4 k-points): 4.9 min on 16 vCPUs (Intel Xeon).", "r²SCAN DFPT permittivity and Born charges with their ground state (34 atoms, 3×3×3 k-mesh, further k-points of its own for the field's response): 96 s on 16 vCPUs (AMD EPYC).", "HSE06 DFPT permittivity and Born charges with their ground state (34 atoms, 3×3×3 k-mesh, further k-points of its own for the field's response): 20 min on 32 vCPUs (Intel Xeon).", "Together these used 29 vCPU-hours."]}}